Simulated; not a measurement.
{"formula": "Dy2Rh3Sn5", "space_group": "Cmc2_1", "property": "Mössbauer parameters", "of": {"nucleus": "119Sn"}, "method": {"name": "r²SCAN", "program": "our DFT code", "known_error": "In our tests its isomer shifts missed 27 measured ones by 0.12 mm/s on average, and its splittings were typically a quarter off, and too large for tin(II)."}, "notes": ["The parameters are for atoms at rest. Velocities are for the γ ray of 23.87 keV. The splitting has the sign of eQVzz, for the excited level's tabulated quadrupole moment Q of −132 mb (Stone, IAEA, INDC(NDS)-0833, 2021). A site's number counts its element's sites in the structure's order.", "The isomer shift is against CaSnO₃ or SnO₂, from the density at the nucleus by a straight line that is fitted to the measured shifts of 27 sites. How well it ranks similar crystals hasn't been tested. Any hyperfine field from the 4f moments of Dy is left out.", "Spin–orbit coupling is left out, which can move the gradients at and beside Sn. In our tests it moved some heavy elements' by next to nothing, and Bi's in Bi₂Se₃ by over half.", "Where the asymmetry is near 1, the signs and Vzz's axis say little.", "The remaining notes are on the crystal's structure and ground state.", "Dy is calculated as trivalent, with its 4f electrons held in the core, so their moment and levels are left out. Its PAW file is pslibrary's, regenerated with an added f projector that was set by agreement with VASP.", "The ground state's values with spin–orbit coupling are our DFT code's without it, plus the changes that VASP finds in r²SCAN, since our DFT code can't add it with our PAW files that hold 4f electrons in the core."], "structure": {"cell": {"a": 4.401, "b": 26.358, "c": 7.211}, "sites": [["Dy", "4a", 0, 0.0247, 0], ["Dy", "4a", 0, 0.3285, 0.0227], ["Rh", "4a", 0, 0.1064, 0.7461], ["Rh", "4a", 0, 0.2775, 0.5302], ["Rh", "4a", 0, 0.4496, 0.7775], ["Sn", "4a", 0, 0.0962, 0.3755], ["Sn", "4a", 0, 0.2053, 0.8152], ["Sn", "4a", 0, 0.21, 0.2434], ["Sn", "4a", 0, 0.38, 0.4934], ["Sn", "4a", 0, 0.4527, 0.1614]], "relaxed_in": "r²SCAN", "starting_structure": "a calculated one from the Materials Project"}, "values": {"sites": {"Sn1": {"isomer_shift_mm_per_s": 1.86, "quadrupole_splitting_mm_per_s": -1.77, "Vzz_1e21_V_per_m2": 21.3, "asymmetry": 0.08, "Vzz_axis": "at 84° to its shortest bond (to Rh)"}, "Sn2": {"isomer_shift_mm_per_s": 1.72, "quadrupole_splitting_mm_per_s": -0.6, "Vzz_1e21_V_per_m2": 7.15, "asymmetry": 0.19, "Vzz_axis": "towards a neighbouring Rh"}, "Sn3": {"isomer_shift_mm_per_s": 1.87, "quadrupole_splitting_mm_per_s": -1.03, "Vzz_1e21_V_per_m2": 12.2, "asymmetry": 0.36, "Vzz_axis": "at 88° to its shortest bond (to Rh)"}, "Sn4": {"isomer_shift_mm_per_s": 1.85, "quadrupole_splitting_mm_per_s": 1.01, "Vzz_1e21_V_per_m2": -10.7, "asymmetry": 0.95, "Vzz_axis": "at 24° to its shortest bond (to Rh)"}, "Sn5": {"isomer_shift_mm_per_s": 1.62, "quadrupole_splitting_mm_per_s": -0.52, "Vzz_1e21_V_per_m2": 6.25, "asymmetry": 0.12, "Vzz_axis": "along c (towards a neighbouring Rh)"}}, "mean_isomer_shift_mm_per_s": 1.78}, "ground_state": {"method": "r²SCAN", "program": "our DFT code", "energy_above_hull_meV_per_atom": 0, "magnetic_order_without_4f_moments": "none"}, "notes_on_the_results": {"notes": ["By Löwdin's projections, Sn1's valence shell holds 1.36 s and 2.73 p electrons, of which the p orbital along the axis of Vzz holds 0.76 electrons, and the two across it 0.98 each on average; Sn3's valence shell holds 1.37 s and 2.69 p electrons, of which the p orbital along the axis of Vzz holds 0.81 electrons, and the two across it 0.94 each on average; Sn4's valence shell holds 1.41 s and 2.61 p electrons, of which the p orbital along the axis of Vzz holds 0.94 electrons, and the two across it 0.83 each on average. These counts move charge from anions to cations, so they compare only between sites with like neighbours, and to about 0.03 electron. In our tests such counts followed large changes of a gradient, but not always those of about 10%. In a few test crystals an s electron was worth about +3.6 mm/s of shift, and a p electron −0.4."]}, "run_times": {"this_property": ["Our DFT code, r²SCAN single point with electric field gradients, 2 runs (20 atoms): 53 s (288 k-points) and 61 s (450 k-points) on 16 vCPUs (AMD EPYC).", "Our DFT code, r²SCAN single point (20 atoms, 288 k-points): 74 s on 16 vCPUs (AMD EPYC).", "Together these used 50 vCPU-minutes."]}}